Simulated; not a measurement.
{"material": "amorphous La₂Hf₂O₇", "defect": "interstitial Cu", "method": "These results are calculated by density functional theory, in the hybrid HSE06 unless a key names another functional. The film is modelled by 6 periodic cells, with no surface, which were chosen from 8 for a low energy and a wide gap. First the learned potential PET-MAD-S 1.6 quenched them from the melt at about 80 K/ps, with springs to keep hot anions from pairing. r²SCAN then aged each by keeping whichever of over 100 local disturbances lowered it, and r²SCAN+rVV10 relaxed it to zero stress. Plain r²SCAN then relaxed its atoms once more. Each site is a random hollow of a cell. The film only relaxes about the defect, and isn't melted or annealed with it, so an impurity that was there during growth may be bonded otherwise. The search can move the defect by a bond or more, and to another place at each charge. Our plane-wave PAW DFT code relaxed each charge at fixed volume and spin, first in r²SCAN (500 eV) from distorted starts and from the neighbouring charges' structures, and then in HSE06 (450 eV) from the best of those, at Γ. Spin–orbit coupling and zero-point motion are left out. Charged cells have Kumagai and Oba's correction, and vertical levels that of Gake et al., both in our own code, with the film's dielectric constants from perturbation theory in r²SCAN, at Γ in one to three of its cells.", "known_error": "In our tests, mostly on vacancies, H and main-group guests in oxides and nitrides, a site's thermodynamic level in HSE06 moved by 0.05 eV in VASP at the same structures (root mean square), by 0.2 in a cell four times as large, and by 0.2 with 60% more starts, which moved a mean of six sites by 0.1. Most hardly moved, and a few by 1 eV or more. Those starts moved HSE06's vertical levels by 0.4 eV, and formation energies in both HSE06 and r²SCAN by 0.2, apart from two sites in Si₃N₄. Where we compared them, HSE06's gaps of such cells lay from about 1.5 eV under measured ones (SiO₂ and AlN) to about 1 over (Nb₂O₅), so whether a level near an edge is in a real film's gap isn't settled.", "check_against_measurements": "In HSE06, eleven vertical levels in amorphous oxides were 0.9 eV from measured absorption, photoemission and detrapping energies (root mean square), which misses our bar of 0.6, though an absorption also has the attraction that these leave out. The error in a change was 1.2 eV, against 2.1 for predicting none. HSE06's thermodynamic levels in two silicate glasses failed against redox potentials in melts: under 80% of pairs were in order, and changes were worse than predicting none. A melt compensates each charge and these cells don't, and the errors follow the defect's charge, by about 1 eV for each unit.", "definitions": "A level is the Fermi level at which two relaxed charges are equal in energy, whatever barrier lies between them. A vertical level keeps the atoms of its first charge, and has no attraction between electron and hole. Each method's edges are its own highest filled and lowest empty levels of the same cell with nothing added. They can be tail states, and they and the film's own traps can lie on the miscoordinated atoms that a fast quench leaves. U is the level at which a charge gains an electron less that at which it loses one. It is given only at sites where every carrier is on or beside the defect, and the spin on the Cu changes in both steps with no bond between anions made or broken, so its mean needn't be the difference of the mean levels. A carrier counts as spread if under about half of it lies in a sphere of 15 atoms' volume. So small a cell can't hold a shallow, hydrogen-like state. A state with no unpaired electron is spin-restricted. Each method has its own state of each charge, which is the lowest that it found, except that one with a spread carrier has to be 0.7 eV lower to count, and one with a carrier trapped elsewhere 0.5 eV. Charges that weren't tried can be lower, as the film itself can trap further carriers. A bond is any contact within 0.45 Å of the covalent radii's sum that no third atom bridges at over 80°. Formation energies have the Fermi level at the method's own valence edge, and exchange atoms with fcc Cu. They leave out what the glass itself gained, where undoing the defect shows a gain. If the Cu held all the change, its formal valence would be the charge. An atom's spin or share is that in its Voronoi cell.", "charges_tried": ["+3", "+2", "+1", "0", "−1"], "site": "3 of 6", "place_angstrom": [12.08, 10.53, 6.5], "the_host_cells_atoms_by_number_of_bonds_in_r2scan": {"Hf": {"5": 3, "6": 16, "7": 1}, "La": {"5": 1, "6": 3, "7": 7, "8": 8, "9": 1}, "O": {"3": 20, "4": 47, "5": 3}}, "structure_before_relaxing_made_from_the_r2scan_host": {"lattice_angstrom": [[11.878, 0.213, 0.035], [0.215, 11.761, 0.107], [0.031, 0.102, 11.601]], "positions_angstrom": {"Hf1": [8.32, 0.22, 1.72], "Hf2": [8.9, 5.42, 9.93], "Hf3": [9.6, 3.2, 1.26], "Hf4": [8.86, 8.99, 3.37], "Hf5": [3.09, 10.81, 6.84], "Hf6": [11.25, 7.83, 5.2], "Hf7": [8.63, 0.11, 5.78], "Hf8": [8.34, 3.37, 7.38], "Hf9": [8.2, 1.29, 10.08], "Hf10": [3.01, 11.13, 1.53], "Hf11": [10.87, 5.51, 7.36], "Hf12": [6.69, 7.65, 9.82], "Hf13": [4.72, 1.98, 1.8], "Hf14": [6.96, 2.97, 3.93], "Hf15": [0.87, 2.73, 1.65], "Hf16": [2.46, 3.64, 7.59], "Hf17": [12.36, 8.85, 8.2], "Hf18": [5.81, 8.55, 2.03], "Hf19": [3.46, 4.99, 1.31], "Hf20": [4.3, 4.86, 4.51], "La21": [11.92, 11.23, 11.11], "La22": [5.7, 1.19, 7.35], "La23": [5.98, 11.13, 4.28], "La24": [7.05, 5.65, 1.49], "La25": [11.6, 6.52, 1.8], "La26": [3.09, 8.28, 11.35], "La27": [5.18, 4.05, 9.68], "La28": [0.02, 12.08, 7.2], "La29": [9.1, 9.24, 11.42], "La30": [11.3, 2.83, 9.51], "La31": [7.27, 6.34, 5.54], "La32": [2.79, 1.07, 9.82], "La33": [2.66, 8.25, 4.17], "La34": [1.42, 5.57, 10.1], "La35": [-1.32, 3.19, 4.52], "La36": [8.71, 8.99, 7.62], "La37": [4.11, 7.35, 7.68], "La38": [5.72, 10.82, 10.55], "La39": [2.62, 1.7, 4.64], "La40": [11.44, -0.19, 3.33], "O41": [7.03, 1.4, 5.2], "O42": [1.76, 3.27, 9.64], "O43": [10.84, 7.6, 7.4], "O44": [2.39, 10.52, -0.37], "O45": [8.33, 1.93, 0.34], "O46": [7.36, 10.03, 2.22], "O47": [9.73, 1.57, 2.54], "O48": [10.02, 0.65, 9.77], "O49": [0.94, 5.0, 7.61], "O50": [10.21, 10.87, 1.39], "O51": [0.65, 0.71, 9.46], "O52": [1.02, 7.27, 0.22], "O53": [3.57, 5.73, 11.05], "O54": [6.6, 7.38, 7.77], "O55": [8.24, 3.83, 5.38], "O56": [6.61, 1.35, 2.47], "O57": [8.28, 1.33, 7.6], "O58": [9.63, 7.95, 1.83], "O59": [4.84, 8.41, 9.79], "O60": [9.13, 5.0, 0.32], "O61": [3.68, 9.11, 6.22], "O62": [1.93, 9.9, 2.62], "O63": [4.82, 9.22, 3.61], "O64": [3.64, 5.18, 8.39], "O65": [3.09, 3.83, 5.69], "O66": [1.45, 10.37, 8.0], "O67": [6.83, 5.65, 10.36], "O68": [10.8, 9.4, 4.0], "O69": [7.43, 9.58, 9.54], "O70": [8.7, 3.3, 9.53], "O71": [5.19, 3.88, 1.0], "O72": [4.59, 9.8, 0.91], "O73": [10.36, 1.11, 5.24], "O74": [10.9, 5.29, 9.55], "O75": [10.77, 5.75, 5.37], "O76": [11.31, 2.68, 0.22], "O77": [8.23, 3.85, 2.61], "O78": [10.13, 10.65, 6.89], "O79": [1.21, 0.68, 1.27], "O80": [7.32, 10.61, 6.35], "O81": [3.87, 0.41, 2.86], "O82": [4.89, 2.86, 3.86], "O83": [4.78, 6.4, 5.62], "O84": [0.61, 7.05, 3.71], "O85": [8.97, 8.03, 5.23], "O86": [11.13, 9.45, 9.7], "O87": [3.12, 5.68, 3.22], "O88": [3.99, 2.48, 8.36], "O89": [1.44, 4.62, 0.89], "O90": [6.41, 3.6, 7.66], "O91": [7.94, 11.42, 11.49], "O92": [1.64, 11.42, 5.45], "O93": [8.78, 5.41, 7.77], "O94": [8.81, 7.41, 9.81], "O95": [6.26, 4.95, 3.9], "O96": [1.96, 7.69, 9.03], "O97": [2.93, 2.95, 2.04], "O98": [4.73, 6.87, 1.54], "O99": [4.23, 11.32, 8.5], "O100": [11.12, 4.16, 2.37], "O101": [0.59, 2.06, 3.55], "O102": [10.52, 3.43, 7.15], "O103": [0.98, 8.34, 6.09], "O104": [6.22, 1.19, 9.64], "O105": [4.39, 12.73, 11.95], "O106": [6.98, 8.09, 11.87], "O107": [1.58, 1.91, 6.97], "O108": [7.24, 7.52, 3.21], "O109": [8.74, 11.14, 3.92], "O110": [4.19, 0.26, 5.72], "Cu111": [12.08, 10.53, 6.5]}}, "gap_in_hse06_ev": 5.34, "gap_in_r2scan_ev": 4.25, "levels": [{"charges": "+3/+2", "above_valence_edge_in_hse06_ev": 1.41, "below_conduction_edge_in_hse06_ev": 3.93, "above_valence_edge_in_r2scan_ev": 1.08}, {"charges": "+2/+1", "above_valence_edge_in_hse06_ev": 1.9, "below_conduction_edge_in_hse06_ev": 3.44, "above_valence_edge_in_r2scan_ev": 1.08}, {"charges": "+1/0", "above_valence_edge_in_hse06_ev": 4.81, "below_conduction_edge_in_hse06_ev": 0.53, "above_valence_edge_in_r2scan_ev": 3.91}, {"charges": "0/−1", "above_valence_edge_in_hse06_ev": 3.87, "below_conduction_edge_in_hse06_ev": 1.48, "above_valence_edge_in_r2scan_ev": 3.14}, {"charges": "+1/−1", "above_valence_edge_in_hse06_ev": 4.34, "below_conduction_edge_in_hse06_ev": 1.0, "above_valence_edge_in_r2scan_ev": 3.53}], "vertical_levels": [{"from_charge": "+3", "to_charge": "+2", "above_valence_edge_in_hse06_ev": 2.73, "below_conduction_edge_in_hse06_ev": 2.61}, {"from_charge": "+2", "to_charge": "+3", "above_valence_edge_in_hse06_ev": 0.11, "below_conduction_edge_in_hse06_ev": 5.23}, {"from_charge": "+2", "to_charge": "+1", "above_valence_edge_in_hse06_ev": 4.35, "below_conduction_edge_in_hse06_ev": 0.99}, {"from_charge": "+1", "to_charge": "+2", "above_valence_edge_in_hse06_ev": 0.4, "below_conduction_edge_in_hse06_ev": 4.94}, {"from_charge": "0", "to_charge": "+1", "above_valence_edge_in_hse06_ev": 3.28, "below_conduction_edge_in_hse06_ev": 2.06}, {"from_charge": "0", "to_charge": "−1", "above_valence_edge_in_hse06_ev": 5.18, "below_conduction_edge_in_hse06_ev": 0.16}, {"from_charge": "−1", "to_charge": "0", "above_valence_edge_in_hse06_ev": 2.66, "below_conduction_edge_in_hse06_ev": 2.68}], "u_by_charge_in_hse06_ev": {"+2": 0.49, "+1": 2.91, "0": -0.95}, "states_in_hse06": [{"charge": "+3", "unpaired_electrons": 0, "carriers": "on or beside the defect", "lowest_of_the_charges_tried_at_fermi_levels": "below 1.41 eV", "formation_energy_in_r2scan_ev": -2.81, "correction_included_in_hse06_ev": 0.92, "bonds_of_the_added_Cu": "O at 1.82, O at 1.82, O at 1.82, O at 1.85, O at 2.42 Å", "other_minima": [{"uncorrected_energy_over_this_in_hse06_ev": 0.95, "unpaired_electrons": 2}], "unpaired_electrons_tried_in_either_method": [0, 2], "starts": {"HSE06": 3, "r²SCAN": 19}, "largest_force_ev_per_angstrom": 0.01, "relaxed_positions_of_atoms_that_moved_over_0.15_angstrom": {"Hf4": [8.73, 8.9, 3.33], "Hf5": [2.96, 11.33, 7.06], "Hf6": [11.44, 7.66, 5.16], "Hf17": [12.22, 8.93, 8.46], "Hf19": [3.34, 4.87, 1.27], "La21": [11.95, 11.48, 11.33], "La22": [5.71, 1.36, 7.35], "La23": [5.84, 11.09, 4.34], "La24": [6.92, 5.64, 1.36], "La25": [11.49, 6.45, 1.61], "La27": [5.17, 4.28, 9.56], "La28": [-0.36, 12.16, 7.55], "La30": [11.3, 2.97, 9.73], "La32": [2.81, 1.2, 9.96], "La33": [2.93, 7.82, 3.7], "La36": [8.66, 8.9, 7.5], "La37": [3.89, 7.53, 7.52], "La39": [2.65, 1.67, 4.49], "La40": [11.3, -0.05, 3.46], "O41": [7.03, 1.25, 5.16], "O43": [10.99, 7.66, 7.41], "O47": [9.44, 1.71, 2.76], "O48": [10.05, 0.76, 9.66], "O50": [10.24, 11.04, 1.4], "O52": [1.12, 7.08, 0.21], "O55": [8.35, 3.71, 5.35], "O58": [9.76, 8.16, 1.87], "O61": [3.24, 9.51, 6.15], "O62": [2.27, 9.43, 2.18], "O64": [3.54, 5.25, 8.24], "O65": [3.05, 3.68, 5.69], "O66": [1.17, 10.39, 7.8], "O68": [11.7, 9.7, 4.85], "O72": [4.71, 9.87, 0.83], "O75": [10.92, 5.67, 5.45], "O76": [11.22, 2.43, 0.38], "O77": [7.98, 3.93, 2.47], "O78": [9.95, 10.7, 7.16], "O79": [1.19, 0.56, 1.45], "O80": [7.39, 10.35, 6.09], "O83": [4.62, 6.48, 5.5], "O84": [0.5, 7.02, 3.47], "O85": [9.29, 8.0, 5.07], "O86": [11.2, 9.52, 10.01], "O87": [3.13, 5.45, 3.22], "O88": [4.05, 2.59, 8.46], "O89": [1.38, 4.46, 0.79], "O90": [6.44, 3.7, 7.52], "O92": [1.61, 11.37, 5.22], "O95": [6.27, 4.86, 4.16], "O98": [4.54, 7.0, 1.63], "O99": [4.2, 11.45, 8.6], "O103": [1.42, 7.82, 5.98], "O107": [1.87, 1.51, 7.06], "O109": [9.12, 10.95, 3.93], "Cu111": [13.36, 9.8, 5.57]}}, {"charge": "+2", "unpaired_electrons": 1, "carriers": "on or beside the defect", "lowest_of_the_charges_tried_at_fermi_levels": "above 1.41 eV and below 1.90 eV", "formation_energy_in_r2scan_ev": -1.73, "correction_included_in_hse06_ev": 0.48, "bonds_of_the_added_Cu": "O at 1.88, O at 1.90, O at 1.96, O at 2.08, O at 2.37 Å", "atoms_with_most_spin": [{"atom": "Cu111", "spin": 0.64}], "unpaired_electrons_tried_in_either_method": [1], "starts": {"HSE06": 2, "r²SCAN": 12}, "largest_force_ev_per_angstrom": 0.033, "relaxed_positions_of_atoms_that_moved_over_0.15_angstrom": {"Hf5": [3.01, 11.22, 6.96], "Hf6": [11.4, 7.7, 5.21], "Hf17": [12.27, 8.86, 8.36], "La21": [11.93, 11.4, 11.26], "La24": [6.93, 5.64, 1.39], "La27": [5.14, 4.26, 9.59], "La28": [-0.27, 12.15, 7.47], "La30": [11.3, 2.94, 9.68], "La33": [2.97, 7.91, 3.84], "La37": [3.9, 7.55, 7.56], "La40": [11.3, -0.03, 3.43], "O47": [9.51, 1.69, 2.71], "O48": [10.05, 0.75, 9.64], "O49": [0.9, 4.83, 7.65], "O50": [10.24, 11.02, 1.38], "O52": [1.09, 7.12, 0.22], "O58": [9.8, 8.15, 1.91], "O61": [3.29, 9.42, 6.12], "O62": [2.32, 9.43, 2.22], "O64": [3.53, 5.24, 8.28], "O66": [1.21, 10.37, 7.78], "O68": [11.48, 9.65, 4.62], "O72": [4.72, 9.87, 0.84], "O76": [11.23, 2.49, 0.35], "O77": [8.02, 3.92, 2.5], "O78": [10.0, 10.72, 7.1], "O79": [1.18, 0.56, 1.44], "O80": [7.37, 10.44, 6.16], "O83": [4.59, 6.51, 5.52], "O85": [9.18, 7.99, 5.13], "O86": [11.18, 9.49, 9.91], "O87": [3.13, 5.5, 3.24], "O88": [4.06, 2.57, 8.47], "O92": [1.57, 11.48, 5.23], "O95": [6.26, 4.91, 4.13], "O98": [4.59, 6.99, 1.63], "O103": [1.19, 7.88, 6.25], "O107": [1.91, 1.51, 7.1], "O109": [9.01, 11.02, 3.91], "Cu111": [13.19, 9.85, 5.57]}}, {"charge": "+1", "unpaired_electrons": 0, "carriers": "on or beside the defect", "lowest_of_the_charges_tried_at_fermi_levels": "above 1.90 eV and below 4.34 eV", "formation_energy_in_r2scan_ev": -0.65, "correction_included_in_hse06_ev": 0.2, "bonds_of_the_added_Cu": "O at 1.88, O at 1.99, O at 2.01 Å", "unpaired_electrons_tried_in_either_method": [0, 2], "starts": {"HSE06": 3, "r²SCAN": 13}, "largest_force_ev_per_angstrom": 0.008, "relaxed_positions_of_atoms_that_moved_over_0.15_angstrom": {"Hf6": [11.27, 7.68, 5.19], "La33": [2.85, 8.07, 4.09], "La40": [11.23, 0.04, 3.2], "O47": [9.58, 1.64, 2.6], "O58": [9.76, 8.08, 1.85], "O62": [2.23, 9.56, 2.42], "O68": [10.92, 9.44, 4.13], "O79": [1.16, 0.59, 1.4], "O103": [1.03, 8.17, 6.12], "Cu111": [12.44, 10.11, 5.26]}}, {"charge": "0", "unpaired_electrons": 1, "carriers": "on or beside the defect", "formation_energy_in_r2scan_ev": 3.26, "bonds_of_the_added_Cu": "O at 1.91, O at 1.96, Hf at 2.82, La at 2.92, La at 3.05 Å", "atoms_with_most_spin": [{"atom": "Cu111", "spin": 0.3}], "other_minima": [{"uncorrected_energy_over_this_in_hse06_ev": 0.07, "unpaired_electrons": 1}], "unpaired_electrons_tried_in_either_method": [1], "starts": {"HSE06": 2, "r²SCAN": 13}, "largest_force_ev_per_angstrom": 0.014, "relaxed_positions_of_atoms_that_moved_over_0.15_angstrom": {"La33": [2.87, 8.05, 4.09], "La40": [11.24, -0.14, 3.35], "O61": [3.79, 9.21, 6.2], "O62": [2.15, 9.64, 2.51], "O68": [10.85, 9.29, 3.9], "O78": [9.93, 10.8, 7.13], "O103": [1.29, 7.93, 6.09], "Cu111": [12.69, 10.01, 5.73]}}, {"charge": "−1", "unpaired_electrons": 0, "carriers": "on or beside the defect", "lowest_of_the_charges_tried_at_fermi_levels": "above 4.34 eV", "formation_energy_in_r2scan_ev": 6.4, "correction_included_in_hse06_ev": -0.09, "bonds_of_the_added_Cu": "O at 1.99, O at 2.29, O at 2.30, Hf at 2.57, La at 2.90 Å", "unpaired_electrons_tried_in_either_method": [0], "starts": {"HSE06": 1, "r²SCAN": 14}, "largest_force_ev_per_angstrom": 0.032, "relaxed_positions_of_atoms_that_moved_over_0.15_angstrom": {"Hf3": [9.54, 3.3, 1.41], "Hf4": [8.78, 8.78, 3.37], "Hf5": [3.4, 10.79, 6.95], "Hf6": [11.85, 7.66, 5.2], "Hf12": [6.6, 7.72, 9.72], "Hf14": [7.26, 2.83, 3.86], "Hf20": [4.53, 4.59, 4.65], "La21": [11.97, 11.37, 11.21], "La24": [6.99, 5.75, 1.27], "La25": [11.55, 6.66, 1.93], "La28": [0.09, 11.96, 7.27], "La31": [7.18, 6.36, 5.79], "La32": [2.79, 1.13, 9.98], "La33": [3.23, 7.77, 4.2], "La35": [-0.96, 3.0, 4.73], "La37": [3.83, 7.33, 7.65], "La40": [11.35, -0.61, 3.47], "O43": [10.99, 7.63, 7.35], "O45": [8.47, 1.87, 0.4], "O47": [9.17, 1.85, 2.9], "O50": [10.31, 11.02, 1.44], "O54": [6.42, 7.33, 7.77], "O55": [8.62, 3.46, 5.32], "O56": [6.58, 1.16, 2.42], "O58": [9.47, 7.9, 1.61], "O61": [4.1, 9.2, 6.22], "O62": [1.65, 10.24, 2.45], "O65": [3.36, 3.56, 5.81], "O66": [1.69, 10.16, 7.96], "O68": [10.78, 8.65, 3.76], "O73": [10.52, 0.95, 5.28], "O75": [11.04, 5.72, 5.39], "O77": [7.88, 4.02, 2.34], "O78": [9.98, 10.8, 7.16], "O79": [1.51, 0.94, 0.69], "O82": [5.08, 2.79, 3.72], "O84": [1.09, 6.98, 3.6], "O85": [8.54, 8.1, 5.27], "O86": [11.23, 9.54, 9.79], "O87": [3.43, 5.42, 3.3], "O92": [1.94, 11.46, 5.65], "O95": [6.51, 4.68, 4.43], "O96": [1.89, 7.61, 9.18], "O98": [4.56, 7.0, 1.56], "O99": [4.38, 11.41, 8.61], "O101": [0.62, 1.75, 3.33], "O103": [1.78, 7.57, 6.16], "O106": [6.88, 8.23, 11.76], "O107": [1.18, 2.24, 6.6], "O108": [7.15, 7.43, 3.01], "O109": [9.0, 10.94, 3.96], "O110": [4.3, 0.36, 5.78], "Cu111": [12.89, 9.92, 5.85]}}]}